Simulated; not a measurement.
{"property": "XPS core-level shifts at a defect", "host": "rock-salt MgO", "formula": "MgO", "space_group": "Fm-3m", "defect": "a vacancy of Mg next to an interstitial H", "symbol": "v_Mg–H_i(-1)", "charge": -1, "series": ["Core-level shifts of the host's atoms around an interstitial guest next to a vacancy of Mg in rock-salt MgO"], "method": "Every value is calculated by DFT, and not measured, in the plane-wave PAW program VASP 6.6.1. The cell has 160 sites, on a lattice from r²SCAN in our DFT code, with one mean-value k-point, a cutoff of 410 eV and the PAW files H, Mg_GW and O. The start is the lowest state of this charge in an earlier search of many sites, shapes and spins, in r²SCAN and HSE06. Its relaxation is in the meta-GGA r²SCAN, as a closed shell. That state's bonds, charges and core levels are used to choose at most three atoms, within 5.5 Å of the defect. On that structure, r²SCAN, the screened hybrid HSE06 and the GGA PBEsol give each one's binding energy as the difference of two total energies (ΔSCF), without and with a whole core hole. Its electron leaves the cell, the valence electrons relax, and the atoms and the other core electrons are held. The hole has no spin, and there is no spin–orbit coupling. Such an energy holds a constant of the PAW file, so only its shift is given, from a reference in the same supercell. Our own code aligns each cell with the perfect one by its far atoms' core levels, and takes out the potential of a charged defect's images, as Kumagai and Oba's point charges (Phys. Rev. B 89, 195205) in the crystal's calculated static permittivity. Bader charges are from critic2, with the smooth valence density summed in the whole density's basins, so they can differ from all-electron ones. The warm-ups start from neutral atoms' density, which in a charged cell draws a harmless warning from VASP's mixer (BRMIX).", "definitions": "A positive shift is to a higher binding energy. It's that between two peaks of one sample, with one Fermi level, in the limit of few defects. A defect that moves the Fermi level also moves all the peaks together, which isn't counted. A charged defect's own potential is counted, with no screening by free carriers or by a nearby defect of the other sign. The initial-state part is from the Kohn–Sham core level in the ground state, and the screening part is the rest, which is negative where the electrons screen the hole better than at the reference. The final state is the one that an SCF with a closed shell reached, and there are no satellites, widths or intensities. Few atoms lie beside a dilute defect, so a shift doesn't show that its peak could be seen. A small v is a vacancy.", "lab_check": "This method missed its lab check, whose mark was a mean miss of 25%. On 36 shifts of a host's atom with one or two known bonds changed, r²SCAN's mean miss was 0.63 eV, or 56% of the measured shifts' mean size (59% in HSE06 and 52% in PBEsol). Of the 34 that were measured at 0.3 eV or more, it gave 33 the right sign and 1 almost no shift, but it gave the smaller shift of Si–H in silicon the wrong sign. All are lines of O, C, Si, Ge or As, so no metal's line was checked, and none was measured at a lone defect in a bulk crystal. They are of the same bond at a surface, at an interface or in a film, where its strain, screening and charge differ. Our shift was too large in 13 of the 14 where our defect was charged (mostly O–H), and too small in 15 of the 22 where it was neutral. On 6 shifts between two forms of a guest, mostly in heavily doped or implanted samples, r²SCAN's mean miss was 2.55 eV (89%), with every sign right. Most of that miss is from two shifts in SiO₂ between forms of opposite charge, which it made about 2.5 times too large.", "known_error": "In our tests in r²SCAN, a cell about twice as large moved 35 shifts at 16 charged defects by a mean 0.02 eV (1.5% of their mean size) and at most 0.08, and 12 shifts at 6 neutral ones by a mean 0.04 eV (6%) and at most 0.15, at a deep defect in silicon. A cutoff of 600 eV with harder PAW files for the light elements moved 20 shifts by a mean 0.01 eV (0.7%). Like atoms' core levels in the perfect cells differ by up to 0.04 eV, and mostly by under 0.01, so a shift of under 0.1 eV means little. Searching 61 defects again, with three times the random moves, found a lower state at 7 of their 183 stable charges (4%).", "notes": ["H has no core level.", "In our test on one pair of gas molecules, the frozen core of this PAW file for Mg made the Mg 2p shift 13% larger than all-electron ΔSCF's in PySCF."], "lines": [{"line": "O 1s", "atom": "O2", "which": "an O that is bonded to H, and is on or near a site of its own, 1.0 Å from the nearest part of the defect", "neighbours_in_r²SCAN": "1 H at 0.99 Å and 5 Mg at 2.16 to 2.23 Å", "Bader_charge_in_r²SCAN_e": -1.57, "against": "the line of O in the perfect crystal", "shift_eV": {"r²SCAN": 1.97, "HSE06": 1.99, "PBEsol": 1.8}, "agreement_between_methods": "The three methods agree on the sign. They span 0.19 eV, or 10% of their mean size.", "parts_in_r²SCAN_eV": {"initial_state": 1.5, "screening": 0.47}, "alignment_and_images_included_in_r²SCAN_eV": -0.41, "reference_sites_in_r²SCAN": [{"neighbours": "6 Mg at 2.10 Å", "Bader_charge_e": -1.67}]}, {"line": "O 1s", "atom": "O7", "which": "of the O at and around the defect, the one with the largest negative initial-state shift, which is on or near a site of its own, 2.2 Å from the nearest part of the defect", "neighbours_in_r²SCAN": "5 Mg at 1.99 to 2.05 Å", "Bader_charge_in_r²SCAN_e": -1.64, "against": "the line of O in the perfect crystal", "shift_eV": {"r²SCAN": -1.14, "HSE06": -1.13, "PBEsol": -1.1}, "agreement_between_methods": "The three methods agree on the sign. They span 0.04 eV, or 4% of their mean size.", "parts_in_r²SCAN_eV": {"initial_state": -1.22, "screening": 0.08}, "alignment_and_images_included_in_r²SCAN_eV": -0.4, "reference_sites_in_r²SCAN": [{"neighbours": "6 Mg at 2.10 Å", "Bader_charge_e": -1.67}]}, {"line": "Mg 2p", "atom": "Mg17", "which": "of the Mg at and around the defect, the one with the largest initial-state shift, which is on or near a site of its own, 4.2 Å from the nearest part of the defect", "neighbours_in_r²SCAN": "6 O at 1.99 to 2.11 Å", "Bader_charge_in_r²SCAN_e": 1.66, "against": "the line of Mg in the perfect crystal", "shift_eV": {"r²SCAN": -0.67, "HSE06": -0.67, "PBEsol": -0.65}, "agreement_between_methods": "The three methods agree on the sign. They span 0.02 eV, or 3% of their mean size.", "parts_in_r²SCAN_eV": {"initial_state": -0.65, "screening": -0.02}, "alignment_and_images_included_in_r²SCAN_eV": -0.37, "reference_sites_in_r²SCAN": [{"neighbours": "6 O at 2.10 Å", "Bader_charge_e": 1.67}]}], "structure_in_r²SCAN": {"shape": "One H lies between the sites, with 1 O at 0.99 Å. A 6-fold site of Mg is empty, 1.03 Å from the H.", "largest_force_eV_per_Å": 0.01, "triplet_above_the_closed_shell_at_this_structure_and_k_point_eV": 6.07, "nearest_and_most_shifted_atoms": {"columns": "atom, x, y and z (Å from the defect's middle), Bader charge (e), and initial-state shift (eV; Mg 2p and O 1s) from its own site in the perfect crystal, or for one of the defect's own atoms from its reference", "rows": ["H1 0.002 0.000 -0.517 +0.69 –", "O2 0.001 0.000 -1.503 -1.57 +1.50", "O3 2.223 0.000 0.491 -1.64 -1.05", "O4 -2.226 0.000 0.492 -1.64 -1.05", "O5 -0.002 2.226 0.492 -1.64 -1.05", "O6 -0.002 -2.226 0.492 -1.64 -1.05", "O7 -0.001 0.000 2.746 -1.64 -1.22", "Mg8 2.164 0.000 -1.542 +1.67 -0.21", "Mg9 -2.166 0.000 -1.541 +1.67 -0.21", "Mg10 -0.001 -2.168 -1.542 +1.67 -0.21", "Mg11 -0.001 2.168 -1.542 +1.67 -0.21", "Mg12 2.033 0.000 2.549 +1.67 -0.51", "Mg13 -2.037 0.000 2.550 +1.67 -0.51", "Mg14 -0.002 -2.036 2.551 +1.67 -0.51", "Mg15 -0.002 2.036 2.551 +1.67 -0.51", "Mg16 2.047 -2.048 0.512 +1.67 -0.51", "Mg17 -0.001 0.000 4.731 +1.66 -0.65", "Mg18 4.223 0.000 0.525 +1.66 -0.58"]}, "primitive_cell_Å": ["2.1019 -2.1019 0.0000", "-2.1019 0.0000 -2.1019", "2.1019 2.1019 0.0000"], "supercell_matrix": [[1, 4, 5], [-1, -2, 3], [3, -2, -1]], "nearest_image_Å": 12.6}, "run_times": ["r²SCAN relaxation in VASP, with core levels and a triplet's single point (160 atoms): 505 s on 16 vCPUs (Intel Xeon).", "r²SCAN relaxation of the perfect cell in VASP, with core levels and Bader charges (160 atoms): 262 s on 16 vCPUs (AMD EPYC).", "r²SCAN single point in VASP, and its Bader charges in critic2, 2 runs (160 atoms): 179 to 300 s each on 16 vCPUs (AMD EPYC).", "r²SCAN single points without a core hole and with each, in VASP, from a semilocal warm-up, 3 runs (160 atoms): 244 to 748 s each on 16 vCPUs (AMD EPYC).", "HSE06 single point without a core hole, in VASP, from a semilocal warm-up, 2 runs (160 atoms): 446 to 462 s each on 16 vCPUs (AMD EPYC).", "HSE06 single point with a core hole, in VASP, from a semilocal warm-up, 5 runs (160 atoms): 465 to 730 s each on 16 vCPUs (AMD EPYC).", "PBEsol single points without a core hole and with each, in VASP, from a semilocal warm-up, 3 runs (160 atoms): 115 to 342 s each on 16 vCPUs (AMD EPYC).", "PBEsol single point without a core hole, in VASP, from a semilocal warm-up (160 atoms): 59 s on 16 vCPUs (AMD EPYC)."]}